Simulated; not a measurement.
{"formula": "V3W2Mo", "space_group": "Cmmm", "property": "Bader charges", "method": {"name": "r²SCAN, with Bader's analysis of the density", "program": "our DFT code", "known_error": "In our tests on over 100 crystals, our DFT code's and VASP's mean charges of an element differed by 0.01 e in the median, and by about 0.3 e at most, in perchlorates, where our DFT code's match a calculation with all the electrons."}, "notes": ["Sites are numbered by element in the order of the structure's list, and are given only where an element's atoms differ by 0.05 e or more.", "A Bader charge is not an oxidation state: in a salt it's usually smaller, and in an alloy it also counts how the atoms share the space.", "Our own script averages the atoms' charges, and gives any maximum of the density on a bond between two like atoms of a non-metal or metalloid to those atoms.", "Electrons between the atoms, as in an electride, count as an atom's unless the density has a maximum there.", "The values leave out spin–orbit coupling."], "values": {"mean_charges_e": {"V": 0.6, "W": -0.67, "Mo": -0.47}, "charges_of_unlike_sites_e": {"W1": -0.64, "W2": -0.78, "W3": -0.63}, "mean_basin_volumes_Å3": {"V": 11.2, "W": 18.3, "Mo": 17.0}}, "structure": {"cell": {"a": 4.441, "b": 9.246, "c": 8.495}, "sites": [["V", "4k", 0, 0, 0.253], ["V", "8n", 0, 0.3332, 0.2503], ["W", "2b", 0.5, 0, 0], ["W", "2c", 0.5, 0, 0.5], ["W", "4i", 0, 0.1665, 0], ["Mo", "4j", 0, 0.1674, 0.5]], "relaxed_in": "r²SCAN", "starting_structure": "a calculated one from the Alexandria database"}, "ground_state": {"method": "r²SCAN", "program": "our DFT code", "energy_above_hull_meV_per_atom": 22, "magnetic_order": "none"}, "run_times": {"this_property": ["Our DFT code, r²SCAN single point with Bader charges (12 atoms, 540 k-points): 20 s on 16 vCPUs (AMD EPYC)."]}}